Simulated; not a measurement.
{"formula": "Ag5HgCl12", "space_group": "P-1", "property": "magnetic ground state among collinear orders", "method": {"name": "r²SCAN+rVV10", "program": "dft", "known_error": "On insulators without a U in our tests, it told rightly whether a magnet has a net moment or is an antiferromagnet in 124 of 135, missed measured ordered moments by 0.4 μB on average, and gave an order to 9 of 22 that really have none. Its competing phases and elements may have used any of our builds. Put on one zero, their energies agreed within 0.13 meV per atom in nine of ten, but about one magnetic run in fifty ended in another state."}, "notes": ["The moments are spins alone, and a site's is that within a sphere whose radius is about 0.4 of its atom's shortest bond.", "A label such as Ag1 counts that element's sites, in the structure's order.", "The values with spin–orbit coupling rest on a further run, with no atom moved and the spins started along c. All the others leave it out.", "Without a U, the gap in r²SCAN+rVV10 of a compound with moments on an open d shell can be several times too narrow."], "caution": "Some of these results are doubtful; see the notes after them.", "structure": {"cell": {"a": 6.473, "b": 6.481, "c": 11.552, "alpha": 84.93, "beta": 80.53, "gamma": 66.55}, "sites": [["Ag", "1a", 0, 0, 0], ["Ag", "2i", 0.1652, 0.6656, 0.5002], ["Ag", "2i", 0.3326, 0.3325, 0.9979], ["Hg", "1f", 0.5, 0, 0.5], ["Cl", "2i", 0.0777, 0.2962, 0.8722], ["Cl", "2i", 0.1692, 0.3715, 0.3758], ["Cl", "2i", 0.1555, 0.9509, 0.6297], ["Cl", "2i", 0.2559, 0.0399, 0.1254], ["Cl", "2i", 0.4098, 0.6333, 0.8763], ["Cl", "2i", 0.4918, 0.6988, 0.3705]], "relaxed_in": "r²SCAN+rVV10", "starting_structure": "a calculated one from the Alexandria database"}, "values": {"magnetic_order": "antiferromagnetic", "kind_of_order_is_decided_in_this_method": true, "net_moment_μB_per_formula_unit": 0.0, "site_moments_μB": {"Ag1": [0.37, -0.37], "Ag2": [0.38, -0.38], "Ag3": [0.38, -0.38], "Cl1": [0.24, -0.24], "Cl2": [0.23, -0.23], "Cl3": [0.13, -0.13], "Cl4": [0.24, -0.24], "Cl6": [0.13, -0.13]}, "with_spin_orbit": {"sizes_of_spin_moments_μB": {"Ag": 0.38, "Cl": {"from": 0.0, "to": 0.24}}}, "without_it_on_the_same_k_points": {"sizes_of_spin_moments_μB": {"Ag": 0.38, "Cl": {"from": 0.0, "to": 0.24}}}, "list_of_orders": [{"order": "the ground state's order (spins opposed in none of the Ag2–Ag2 pairs at 3.59 Å, all of the Ag3–Ag3 pairs at 3.62 Å, half of the Ag1–Ag3 pairs at 3.99 Å, all of the Ag2–Ag3 pairs at 6.06 Å, none at 6.10 Å and all at 6.14 Å)", "energy_meV_per_magnetic_atom": -5.3}, {"order": "spins opposed in none of the Ag2–Ag2 pairs at 3.59 Å, all of the Ag3–Ag3 pairs at 3.62 Å, half of the Ag1–Ag3 pairs at 3.99 Å, all of the Ag2–Ag3 pairs at 6.06 Å, all at 6.10 Å and none at 6.14 Å", "energy_meV_per_magnetic_atom": -5.3}, {"order": "spins opposed in none of the Ag2–Ag2 pairs at 3.59 Å, all of the Ag3–Ag3 pairs at 3.62 Å, half of the Ag1–Ag3 pairs at 3.99 Å, none of the Ag2–Ag3 pairs at 6.06 Å, none at 6.10 Å and all at 6.14 Å", "energy_meV_per_magnetic_atom": -4.8}, {"order": "spins opposed in all of the Ag2–Ag2 pairs at 3.59 Å, all of the Ag3–Ag3 pairs at 3.62 Å, half of the Ag1–Ag3 pairs at 3.99 Å, all of the Ag2–Ag3 pairs at 6.06 Å, all at 6.10 Å and half at 6.14 Å", "energy_meV_per_magnetic_atom": -0.7}, {"order": "parallel spins", "energy_meV_per_magnetic_atom": 0}]}, "ground_state": {"method": "r²SCAN+rVV10", "program": "dft", "energy_above_hull_meV_per_atom": 18}, "notes_on_the_results": {"notes": ["By their coarse meshes of k-points, the list's energies can be several meV off.", "Spins are parallel out to 3.60 Å, and opposed in all of the Ag3–Ag3 pairs at 3.63 Å and in half at 3.98 Å. The spins form alternating (100) layers, 1.0 to 2.0 Å apart.", "This is the lowest state found from 45 collinear starts. The list's distances and energies, per Ag, are from rougher runs with fewer k-points, on the structure relaxed from parallel spins. With the two compared states relaxed and with the full k-points, this state lies 5.9 meV per Ag below parallel spins. The list leaves out further states, from −4.8 up.", "By our own fit to the orders' energies, the couplings compete. So a non-collinear order, which this search leaves out, is likely to be lower."]}}